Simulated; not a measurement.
{"formula": "TaCoP2", "space_group": "Pnma", "property": "Bader charges", "method": {"name": "r²SCAN, with Bader's analysis of the density", "program": "our DFT code", "known_error": "In our tests on over 100 crystals, our DFT code's and VASP's mean charges of an element differed by 0.01 e in the median, and by about 0.3 e at most, in perchlorates, where our DFT code's match a calculation with all the electrons."}, "notes": ["Sites are numbered by element in the order of the structure's list, and are given only where an element's atoms differ by 0.05 e or more.", "A Bader charge is not an oxidation state: in a salt it's usually smaller, and in an alloy it also counts how the atoms share the space.", "Our own script averages the atoms' charges, and gives any maximum of the density on a bond between two like atoms of a non-metal or metalloid to those atoms.", "Electrons between the atoms, as in an electride, count as an atom's unless the density has a maximum there.", "The values leave out spin–orbit coupling.", "The remaining notes are on the crystal's structure and ground state.", "r²SCAN puts the magnetic metals Cr, Fe and Co too low in energy beside many of their compounds, so one that has been made can seem unstable, most of all where that element is among its competing phases."], "structure": {"cell": {"a": 5.324, "b": 3.322, "c": 12.107}, "sites": [["Ta", "4c", 0.0067, 0.25, 0.1718], ["Co", "4c", 0.0091, 0.25, 0.414], ["P", "4c", 0.1391, 0.25, 0.687], ["P", "4c", 0.2011, 0.25, 0.9637]], "relaxed_in": "r²SCAN", "starting_structure": "a guess, made by putting other elements into another crystal's structure, and relaxing or resizing it with learned potentials"}, "values": {"mean_charges_e": {"Ta": 1.48, "Co": 0.1, "P": -0.79}, "charges_of_unlike_sites_e": {"P1": -0.9, "P2": -0.68}, "mean_basin_volumes_Å3": {"Ta": 12.5, "Co": 10.2, "P": 15.4}}, "ground_state": {"method": "r²SCAN", "program": "our DFT code", "energy_above_hull_meV_per_atom": 43, "magnetic_order": "none"}, "run_times": {"this_property": ["Our DFT code, r²SCAN single point with Bader charges (16 atoms, 396 k-points): 20 s on 16 vCPUs (AMD EPYC)."]}}